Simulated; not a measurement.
{"formula": "YVO3", "space_group": "P6_3cm", "property": "a calculation that gave no result", "of": {"calculation": "magnetocrystalline anisotropy", "settings": {"functional": "r2SCAN", "self-consistent": false}}, "method": {"name": "magnetocrystalline anisotropy, for the crystal as relaxed in r²SCAN+U (U = 1 eV on V)", "program": "dft"}, "notes": ["The remaining notes are on the crystal's structure and ground state.", "In our tests on oxides, the gap in r²SCAN with a U missed measured ones by 0.5 eV on average, and was about as often too wide as too narrow.", "r²SCAN+U can choose the wrong magnetic order, or give one to a crystal that really has none."], "caution": "The crystal's structure or ground state is in some doubt; see the notes after the results.", "structure": {"cell": {"a": 6.054, "c": 11.922}, "sites": [["Y", "2a", 0, 0, 0], ["Y", "4b", "1/3", "2/3", 0.0455], ["V", "6c", 0.3353, 0, 0.2768], ["O", "2a", 0, 0, 0.2927], ["O", "4b", "1/3", "2/3", 0.2497], ["O", "6c", 0.3048, 0, 0.1071], ["O", "6c", 0.3624, 0, 0.4343]], "relaxed_in": "r²SCAN+U (U = 1 eV on V)", "starting_structure": "a calculated one from the Alexandria database"}, "ground_state": {"method": "r²SCAN+U", "program": "dft", "energy_above_hull_meV_per_atom": 112, "magnetic_order": "antiferromagnetic", "kind_of_order_is_decided_in_this_method": false}, "notes_on_the_results": {"notes": ["The anisotropy is not settled, since the spins' response to spin–orbit coupling comes out unstable. An unstable response may be the method's fault, or the calculated collinear order may be no minimum.", "The remaining notes are on the crystal's structure and ground state.", "The crystal lies 112 meV per atom above another structure of this formula, a measured one (COD 1531189) in space group Pnma.", "The magnetic order is undecided, since the lowest states are too close to rank with confidence.", "The gap depends on the order: in r²SCAN+U and on the same k-points, another state, with a net moment of 0.7 μB per formula unit, has a gap that is 0.09 eV narrower.", "In its magnetic order, a distortion shifts atoms by up to 0.02 Å, which is averaged out in the structure that is given."]}, "run_times": {"this_calculation": ["r²SCAN single point with force-theorem magnetic anisotropy, stopped by an error, 3 runs (30 atoms, 30 k-points, spin-polarised): 2.5 to 4.8 min each on 16 vCPUs, summing to 11 min."]}}